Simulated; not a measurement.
{"formula": "Ca2CdCl6", "space_group": "C2/m", "property": "electric field gradients and quadrupole couplings", "method": {"name": "r²SCAN+rVV10", "program": "dft", "known_error": "In our tests on 74 crystals, 83 quadrupole couplings of various elements lay typically 10% from the measured ones, and within 25% four times in five, though small ones can be far off."}, "notes": ["The gradients are for atoms at rest. Vzz is the tensor's principal value of largest size. A coupling is the size of eQVzz/h, for the isotope's tabulated quadrupole moment Q (Stone, IAEA, INDC(NDS)-0833, 2021). A site's number counts its element's sites in the structure's order.", "The remaining notes are on the crystal's structure and ground state.", "The gap of a halide in r²SCAN+rVV10 is typically 25 to 35% too narrow, by our tests."], "caution": "Some of these results are doubtful; see the notes after them.", "structure": {"cell": {"a": 13.457, "b": 3.993, "c": 9.038, "beta": 99.56}, "sites": [["Ca", "4i", 0.3338, 0, 0.6725], ["Cd", "2a", 0, 0, 0], ["Cl", "4i", 0.0259, 0, 0.2951], ["Cl", "4i", 0.3054, 0, 0.3653], ["Cl", "4i", 0.3668, 0, 0.98]], "relaxed_in": "r²SCAN+rVV10", "starting_structure": "a calculated one from the Alexandria database"}, "values": {"sites": {"Ca": {"Vzz_1e21_V_per_m2": 1.25, "asymmetry": 0.1, "isotope": "43Ca", "quadrupole_coupling_size_MHz": 1.24, "highest_NQR_line_MHz": 0.265}, "Cd": {"Vzz_1e21_V_per_m2": 3.12, "asymmetry": 0.16}, "Cl1": {"Vzz_1e21_V_per_m2": 4.91, "asymmetry": 0.24, "Vzz_axis": "towards a neighbouring Cd", "isotope": "35Cl", "quadrupole_coupling_size_MHz": 9.7, "highest_NQR_line_MHz": 4.9}, "Cl2": {"Vzz_1e21_V_per_m2": -1.71, "asymmetry": 0.39, "Vzz_axis": "at 61° to its shortest bond (to Ca)", "isotope": "35Cl", "quadrupole_coupling_size_MHz": 3.38, "highest_NQR_line_MHz": 1.73}, "Cl3": {"Vzz_1e21_V_per_m2": 4.91, "asymmetry": 0.93, "Vzz_axis": "along b", "isotope": "35Cl", "quadrupole_coupling_size_MHz": 9.7, "highest_NQR_line_MHz": 5.51}}}, "ground_state": {"method": "r²SCAN+rVV10", "program": "dft", "energy_above_hull_meV_per_atom": 31, "magnetic_order": "none"}, "notes_on_the_results": {"notes": ["By Löwdin's projections, Cl1's p orbital along the axis of Vzz holds 1.83 electrons, and the two across it 1.87 each on average; Cl2's p orbital along the axis of Vzz holds 1.86 electrons, and the two across it 1.84 each on average; Cl3's p orbital along the axis of Vzz holds 1.84 electrons, and the two across it 1.88 each on average. These counts move charge from anions to cations, so they compare only between sites with like neighbours, and to about 0.03 electron. In our tests an imbalance of under 0.2 electron followed the gradient poorly.", "Where the asymmetry is near 1, Vzz's sign and axis say little.", "The remaining notes are on the crystal's structure and ground state.", "Started from a learned potential's guess instead, DFT relaxes the crystal into another form, with space group C2/m and 26.42 Å³ per atom, which is 4 meV per atom lower."]}, "run_times": {"this_property": ["r²SCAN+rVV10 single point with electric field gradients (9 atoms, 180 k-points): 11 s on 4 vCPUs (AMD EPYC).", "r²SCAN+rVV10 single point (9 atoms, 180 k-points): 15 s on 4 vCPUs (AMD EPYC).", "Together these used 1.7 vCPU-minutes."]}}